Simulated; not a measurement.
{"formula": "C7H8BNO2", "space_group": "P2_12_12_1", "property": "spin–orbit splittings at the band edges", "method": {"name": "r²SCAN with spin–orbit coupling", "program": "dft", "known_error": "In our tests on 11 semiconductors with no atom heavier than tellurium, r²SCAN's split-off energies were typically 5% under the measured ones (in Carrier and Wei, arXiv:cond-mat/0403409), while its gaps are usually too narrow, and its spin splittings have had only one test against measurement (Sakano et al., arXiv:1205.3005)."}, "notes": ["The bands, and so the gap, were made self-consistent with spin–orbit coupling, with no atom moved.", "Coordinates of k are in the reciprocal axes of the conventional cell.", "The remaining notes are on the crystal's structure and ground state.", "The gap in r²SCAN+rVV10 is typically 20 to 30% too narrow, by our tests."], "structure": {"cell": {"a": 7.558, "b": 7.991, "c": 11.138}, "sites": [["C", "4a", 0.0155, 0.1005, 0.4554], ["C", "4a", 0.0762, 0.9396, 0.4826], ["C", "4a", 0.104, 0.2314, 0.5111], ["C", "4a", 0.1858, 0.5446, 0.7606], ["C", "4a", 0.2077, 0.9463, 0.1159], ["C", "4a", 0.2127, 0.9153, 0.5645], ["C", "4a", 0.2444, 0.6084, 0.3281], ["H", "4a", 0.0141, 0.8329, 0.4398], ["H", "4a", 0.0426, 0.5598, 0.7696], ["H", "4a", 0.0683, 0.3614, 0.4983], ["H", "4a", 0.1016, 0.9571, 0.181], ["H", "4a", 0.1549, 0.2921, 0.8308], ["H", "4a", 0.2034, 0.5821, 0.4202], ["H", "4a", 0.2511, 0.6601, 0.7908], ["H", "4a", 0.2557, 0.7906, 0.5892], ["B", "4a", 0.148, 0.627, 0.1361], ["O", "4a", 0.096, 0.661, 0.2585], ["O", "4a", 0.2312, 0.5137, 0.6383], ["N", "4a", 0.2399, 0.2092, 0.5871]], "relaxed_in": "r²SCAN+rVV10", "starting_structure": "a measured one from the Crystallography Open Database"}, "values": {"r²SCAN_gap_without_the_coupling_eV": 3.49, "r²SCAN_gap_with_the_coupling_eV": 3.49, "valence_top_at": "zone-boundary point k = (0, 0.5, 0)", "conduction_bottom_at": "Γ", "valence_spin_splitting_meV": 0, "conduction_spin_splitting_meV": 0, "conduction_spin_splitting_coefficient_α_eV_Å": "under 0.05"}, "ground_state": {"method": "r²SCAN+rVV10", "program": "dft", "energy_above_hull_meV_per_atom": 246, "magnetic_order": "none"}, "notes_on_the_results": {"notes": ["Without the coupling, neither edge is a threefold level that lies clear of the other bands, so no split-off energy is given.", "Spins at the valence edge: the band's two branches lie within 1 meV of each other. At the zone-boundary point k = (0, 0.5, 0) the level is fourfold, or nearly, so no one linear coefficient describes it.", "Spins at the conduction edge: the band's two branches lie within 1 meV of each other. Near Γ they have no splitting that is linear in k, or one with a coefficient under 0.05 eV Å."]}, "run_times": {"this_property": ["r²SCAN single point, 2 runs (76 atoms): 16 s (18 k-points) and 28 s (72 k-points) on 16 vCPUs (AMD EPYC).", "r²SCAN single point with band energies, 3 runs (76 atoms, 18 k-points): from 29 s (bands at 13 k-points) to 54 s (bands at 55 k-points) on 16 vCPUs (AMD EPYC), summing to 1.9 min.", "r²SCAN+SOC single point with band energies (76 atoms, 18 k-points, with a search for the band edges over many further k-points): 4.5 min on 16 vCPUs (AMD EPYC).", "Together these used 1.9 vCPU-hours."]}}